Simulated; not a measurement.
{"formula": "RhPd2Pt", "space_group": "P6_3/mmc", "property": "magnetic moments under pressure", "method": {"name": "r²SCAN, from cells of slightly less and more volume with the shape and atoms relaxed, at 0 K", "program": "dft", "known_error": "In our tests of r²SCAN on three strongly magnetic metals, the net moment's fall with pressure was within 12% of the measured one in two of them, but three times too small in YFe₂, and in 29 crystals whose d ln m/d ln V was 1 or more, another meta-GGA found no magnetic order in half, and typically differed by a factor of two in the rest."}, "notes": ["The values leave out spin–orbit coupling.", "The remaining notes are on the crystal's structure and ground state.", "The magnetic orders were compared without spin–orbit coupling, which is strong on Rh, and can change which is lowest.", "r²SCAN can give a metal moments that are too large, or that the real one lacks, and can choose the wrong order."], "caution": "The crystal's structure or ground state is in some doubt; see the notes after the results.", "structure": {"cell": {"a": 2.743, "c": 18.197}, "sites": [["Rh", "2a", 0, 0, 0], ["Pd", "4f", "1/3", "2/3", 0.6213], ["Pt", "2c", "1/3", "2/3", 0.25]], "relaxed_in": "r²SCAN", "starting_structure": "a calculated one from the Alexandria database"}, "values": {"log_moment_slope_with_log_volume": 3.83, "hydrostatic_bulk_modulus_GPa": 209}, "ground_state": {"method": "r²SCAN", "program": "dft", "energy_above_hull_meV_per_atom": 47, "magnetic_order": "antiferromagnetic", "kind_of_order_is_decided_in_this_method": false}, "notes_on_the_results": {"notes": ["With 2% less and more volume (steps of 0.02 in ln V), and the shape and atoms relaxed, in the same magnetic order, the pressure changes by +4.39 and −3.95 GPa, which is a bulk modulus of 209 GPa. Each 1% of volume changes a by 0.32% and c by 0.37%.", "The integral of the spin density's size, which is 0.53 μB per atom, changes by −8.43% when squeezed and by +6.89% when stretched, so d ln m/d ln V is 3.83.", "The remaining notes are on the crystal's structure and ground state.", "The magnetic order is undecided, since the lowest states are too close to rank with confidence."]}, "run_times": {"this_property": ["r²SCAN relaxation in a fixed cell, 5 runs (8 atoms, 972 k-points, spin-polarised): from 13 s (1 step) to 25 s (3 steps) on 16 vCPUs, summing to 95 s."]}}